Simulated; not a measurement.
{"formula": "Ca5Ag2Sb", "space_group": "I4/mcm", "property": "Mössbauer parameters", "of": {"nucleus": "121Sb"}, "method": {"name": "r²SCAN", "program": "dft", "known_error": "In our tests its isomer shifts missed 16 measured ones by 0.5 mm/s on average, and its quadrupole couplings missed 83 measured ones of various elements, three of them Sb's, by 10% in the median."}, "notes": ["The parameters are for atoms at rest. Velocities are for the γ ray of 37.13 keV. The coupling is eQVzz, for the ground level's tabulated quadrupole moment Q of −543 mb (Stone, IAEA, INDC(NDS)-0833, 2021).", "The hyperfine field rests on the calculated magnetic order, leaves out its orbital and dipolar parts, and isn't given as a value. At Sb in Pd₂MnSb it was 15% too large (Phys. Rev. C 13, OSTI 7362589).", "The isomer shift is against InSb, from the density at the nucleus by a straight line that is fitted to the measured shifts of 16 sites. In our tests that line put InSb itself at +0.47 mm/s, and not at zero. How well it ranks similar crystals hasn't been tested.", "Spin–orbit coupling is left out, which can move the gradients at and beside Sb. In our tests it moved some heavy elements' by next to nothing, and Bi's in Bi₂Se₃ by over half.", "The gradients are those of the magnetic state, whose order, uneven filling of the orbitals or slight distortion can give a site a gradient or an asymmetry that the structure's symmetry forbids."], "caution": "The crystal's structure or ground state is in some doubt; see the notes after the results.", "values": {"sites": {"Sb": {"isomer_shift_mm_per_s": 1.06, "quadrupole_coupling_mm_per_s": -0.77, "Vzz_1e21_V_per_m2": 1.75, "asymmetry": 0, "Vzz_axis": "along c (towards a neighbouring Ca)", "contact_hyperfine_field_T": null}}}, "structure": {"cell": {"a": 8.012, "c": 14.827}, "sites": [["Ca", "4c", 0, 0, 0], ["Ca", "16l", 0.1694, 0.6694, 0.1431], ["Ag", "8h", 0.3769, 0.8769, 0], ["Sb", "4a", 0, 0, 0.25]], "relaxed_in": "r²SCAN", "starting_structure": "a calculated one from the Alexandria database"}, "ground_state": {"method": "r²SCAN", "program": "dft", "energy_above_hull_meV_per_atom": 35, "magnetic_order": "ferromagnetic"}, "notes_on_the_results": {"notes": ["At Sb the calculation gives a contact hyperfine field of +6.5 T, counted as positive along the crystal's net spin moment.", "By Löwdin's projections, Sb's valence shell holds 1.63 s and 4.30 p electrons, of which the p orbital along the axis of Vzz holds 1.42 electrons, and the two across it 1.44 each on average. These counts move charge from anions to cations, so they compare only between sites with like neighbours, and to about 0.03 electron. In our tests an imbalance of under 0.2 electron followed the gradient poorly. In a few test crystals an s electron was worth about −19 mm/s of shift, and a p electron +1.", "The remaining notes are on the crystal's structure and ground state.", "DFT often gives a metal weak moments that the real one lacks, so this one's may not be real."]}, "run_times": {"this_property": ["r²SCAN single point with electric field gradients, 2 runs (16 atoms, spin-polarised): 69 s (200 k-points) and 1.8 min (432 k-points) on 16 vCPUs (Intel Xeon).", "r²SCAN single point (16 atoms, 200 k-points, spin-polarised): 70 s on 16 vCPUs (Intel Xeon).", "Together these used 66 vCPU-minutes."]}}